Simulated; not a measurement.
{"formula": "La6ZnGe", "space_group": "I4/mmm", "property": "optical response and colour of a metal", "method": {"name": "r²SCAN", "program": "dft", "known_error": "In our tests on 21 metals, its reflectance near 633 nm missed the measured one by 4 percentage points in the median, but by 19 to 28 in copper, TiN and AuAl₂, and in an earlier test by 38 in VN."}, "notes": ["The spectrum is that of independent particles, without local fields or spin–orbit coupling. The free electrons' damping isn't calculated, but taken as 0.1 eV. The transitions between bands are smeared by 0.1 eV, and their lifetimes, which would smooth peaks and dips, are left out.", "A reflectance is a flat surface's at normal incidence, and the colour is that of its mirror reflection in daylight. They and ε are means over polarisations. The film is free-standing and has that mean ε, and the sunlight is AM1.5G. The sphere is far smaller than the wavelength, and a value for a range is a mean over photon energy.", "r²SCAN misplaces the f levels of La, so the transitions from or to them are unreliable.", "The lowest plasmon is taken as the first energy at which ε₁ rises through zero with an ε₂ under 2, or under 5 if that zero is sharp. The strongest peak of energy loss can lie far higher. Over 8 eV ε₁ often grazes zero, so the plasmon can be many eV wide, and another zero could have counted. Its energy hasn't been tested against measurement."], "values": {"unscreened_plasma_energy_of_free_electrons_eV": 2.52, "least_unscreened_plasma_energy_over_polarisations_eV": 2.04, "polarisation_of_plasmon_and_onset": "across c", "lowest_plasmon_eV": 11.15, "interband_onset_eV": null, "reflectance_percent": {"450 nm": 63, "550 nm": 67, "633 nm": 67, "650 nm": 67}, "permittivity_at_633_nm": {"ε1": -9.9, "ε2": 25}, "interband_ε2": {"0.5 eV": 107, "0.75 eV": 73, "1 eV": 62, "1.25 eV": 43, "1.5 eV": 32, "2 eV": 24, "3 eV": 11, "5 eV": 4.5}, "plasmonic_quality_−ε1/ε2_at_633_nm": 0.4, "colour_CIELAB": {"L*": 85, "a*": -1, "b*": 3, "C*": 3}, "sunlight_absorbed_by_an_opaque_piece_percent": 32, "daylight_through_a_10_nm_film_percent": 20, "width_of_hyperbolic_range_eV": 0.0, "absorption_of_a_small_sphere_in_water_um2_per_um3": {"400 to 700 nm": 15, "700 to 1350 nm": 3.4}, "mean_interband_ε2_from_800_to_2500_nm": 61}, "structure": {"cell": {"a": 5.601, "c": 15.562}, "sites": [["La", "4e", 0, 0, 0.2759], ["La", "8g", 0, 0.5, 0.1046], ["Zn", "2a", 0, 0, 0], ["Ge", "2b", 0, 0, 0.5]], "relaxed_in": "r²SCAN", "starting_structure": "a calculated one from the Alexandria database"}, "ground_state": {"method": "r²SCAN", "program": "dft", "energy_above_hull_meV_per_atom": 93, "magnetic_order": "none"}, "notes_on_the_results": {"notes": ["The free electrons' plasma energy is 2.52 eV (2.7 across c and 2.0 along c). The plasmon is given for light polarised across c, where the crystal conducts best. That polarisation's ε₁ first rises through zero at 0.25 eV, but with an ε₂ of 173 that is too damped to count as a plasmon. The lowest zero that is sharp, or has little loss, is the plasmon at 11.15 eV.", "Up to 8 eV, the mean ε₂ of the transitions between bands has a local peak of 4.9 at 5.8 eV. For light polarised across c, the ε₂ of the transitions between bands is already over 1 at 0.3 eV, the lowest energy that is looked at, so no onset is given. A clear window, in which it stays under 1 just above the plasmon, is looked for only where the plasmon lies under 5 eV.", "At 633 nm, depending on the polarisation, it reflects 69% across c and 64% along c, a contrast of 5 points.", "The absorption of a small sphere of it in water has no strong, clear peak between 0.5 and 5 eV, but rises to 118 μm² per μm³ by 5 eV. The sphere's plasmon needs ε₁ near −3.5 and a small ε₂.", "From 0.60 eV to 1.81 eV, ε₁ is negative for one polarisation and positive for another. But to count as hyperbolic it has to be larger in size than ε₂ in both, and no such range is 0.05 eV wide. Within that stretch it comes nearest at 1.28 eV, where ε is −27 + 44i across c and 9.7 + 36i along c."]}, "run_times": {"this_property": ["r²SCAN single point with independent-particle optics (8 atoms, 243 k-points, 185 bands, k·p interpolation between the k-points): 3.0 min on 4 vCPUs (Intel Xeon)."]}}